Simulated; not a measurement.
{"formula": "TlV4O8", "space_group": "Cm", "property": "magnetic ground state among collinear orders", "method": {"name": "r²SCAN+U (U = 1 eV on V)", "program": "dft", "known_error": "On oxides and halides with a U in our tests, it told rightly whether a magnet has a net moment or is an antiferromagnet in 158 of 184, missed measured ordered moments by 0.3 μB on average, and gave an order to 10 of 11 that really have none. Its competing phases and elements may have used any of our builds. Put on one zero, their energies agreed within 0.13 meV per atom in nine of ten, but about one magnetic run in fifty ended in another state."}, "notes": ["The moments are spins alone, and a site's is that within a sphere whose radius is about 0.4 of its atom's shortest bond.", "A label such as V1 counts that element's sites, in the structure's order.", "The values with spin–orbit coupling rest on a further run, with no atom moved and the spins started along c. All the others leave it out.", "In our tests on oxides, the gap in r²SCAN with a U missed measured ones by 0.5 eV on average, and was about as often too wide as too narrow."], "caution": "Some of these results are doubtful; see the notes after them.", "values": {"magnetic_order": "ferromagnetic", "kind_of_order_is_decided_in_this_method": true, "net_moment_μB_per_formula_unit": 5.0, "magnetisation_T": 0.39, "site_moments_μB": {"V1": 1.4, "V2": 0.86, "V3": 0.94, "V4": 0.85, "O1": -0.04, "O2": -0.03, "O3": -0.04, "O5": -0.09, "O6": -0.06, "O8": -0.03}, "with_spin_orbit": {"sizes_of_spin_moments_μB": {"V": {"from": 0.85, "to": 1.4}}, "net_spin_moment_μB_per_formula_unit": 5.0}, "without_it_on_the_same_k_points": {"sizes_of_spin_moments_μB": {"V": {"from": 0.85, "to": 1.4}}, "net_spin_moment_μB_per_formula_unit": 5.0}, "list_of_orders": [{"order": "parallel spins", "energy_meV_per_magnetic_atom": 0}, {"order": "spins opposed in none of the V1–V4 pairs at 2.97 Å, all of the V2–V3 pairs at 2.99 Å, none of the V3–V4 pairs at 3.48 Å and none of the V1–V2 pairs at 3.49 Å", "energy_meV_per_magnetic_atom": 4.2}, {"order": "spins opposed in all of the V1–V4 pairs at 2.97 Å, none of the V2–V3 pairs at 2.99 Å, none of the V3–V4 pairs at 3.48 Å and none of the V1–V2 pairs at 3.49 Å", "energy_meV_per_magnetic_atom": 6.8}]}, "structure": {"cell": {"a": 13.935, "b": 3.034, "c": 9.821, "beta": 134.46}, "sites": [["Tl", "2a", 0, 0, 0], ["V", "2a", 0.1547, 0, 0.8076], ["V", "2a", 0.3392, 0, 0.4928], ["V", "2a", 0.6542, 0, 0.492], ["V", "2a", 0.8389, 0, 0.1724], ["O", "2a", 0.0313, 0, 0.3555], ["O", "2a", 0.2905, 0, 0.6263], ["O", "2a", 0.3333, 0, 0.2958], ["O", "2a", 0.3437, 0, 0.0452], ["O", "2a", 0.659, 0, 0.6839], ["O", "2a", 0.6608, 0, 0.9553], ["O", "2a", 0.7005, 0, 0.3522], ["O", "2a", 0.9584, 0, 0.6258]], "relaxed_in": "r²SCAN+U (U = 1 eV on V)", "starting_structure": "a calculated one from the Alexandria database"}, "ground_state": {"method": "r²SCAN+U", "program": "dft", "energy_above_hull_meV_per_atom": 2}, "notes_on_the_results": {"notes": ["By their coarse meshes of k-points, the list's energies can be several meV off.", "This is the lowest state found from 36 collinear starts. The list's distances and energies, per V, are from rougher runs with fewer k-points, on the structure relaxed from parallel spins. With the two compared states relaxed and with the full k-points, the best other state lies 4.2 meV per V higher. The list leaves out further states, from +10.0 up.", "The electrons with a U may settle in several states, and this is the lowest that a search found in this cell."]}}